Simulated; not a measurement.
{"what": "Modifying a surface, as before an etch: added O, on bare Ir(111)", "coverage": "12 O atoms in the cell, which is 15.7 per nm², or 1 for each (1×1) cell of the unreconstructed face", "series": "The coverage changes, through 1, 3, 4, 6, 9, 12 and 18 in the cell.", "method": "Plane-wave PAW DFT in our DFT code, with a smooth cutoff centred on 570 eV, a shifted 4×4 mesh, a dipole correction, and Gaussian smearing of 0.2 eV, extrapolated to zero. Slabs and gases were relaxed in r²SCAN+rVV10. RPBE and rev-vdW-DF2 are single points on the r²SCAN+rVV10 structures and lattice, and of those only rev-vdW-DF2 has dispersion. The cell keeps the untreated lattice, so a modified layer can be strained. Energies have no zero-point, thermal or spin–orbit terms, and none is a barrier. Each slab's energy had a search for lower electronic states, spin-polarised ones included. Each gas is the lowest of a few shapes, in each functional's own lowest spin, which needn't be the measured ground state.", "starting_surface": "Ir₆₀, over 76.4 Å². The slab was cut from the bulk crystal, with 5 atomic layers. The lowest 2 are held at the bulk's places.", "search": "Basin hopping with short anneals, on the learned potentials PET-MAD-XS and PET-MAD-S (1.6), which have no spin, tried 22,229 structures, with the added atoms on the surface, in its bonds and beneath it. From the lowest, 400 more were tried on another learned potential. The lowest structures on like materials and with other added elements were also tried here, first on a learned potential. The surface's own atoms could move, but none was added or lost. A structure didn't count if a molecule had come off, if two like added atoms had bonded, if one lay among the held atoms, or if it stood over 6 Å above the starting top. DFT calculated 20 of them and relaxed 10, with PET-MAD-S choosing the optimiser's steps. DFT ranked them without spin, apart from the few that had a search for lower states, and then tried 17 of the others again with spin. The lowest in this cell needn't be the real surface's form, nor one that it can reach.", "known_errors": "This kind's check against measurements passed for structures, and missed for energies and levels. In r²SCAN+rVV10, 25 bond lengths of adatoms on metals, Si and Ge were off by a mean 1.3% (0.03 Å), and the commonest site was right in all 30 layers, though for I on Ni(100) the lowest structure was a rebuilt one, and not the measured overlayer. It overbound H, O, Cl and I on metals by a mean 12% of the bond to the free atom (0.41 eV in 14 cases, against a mark of 8%), and by 28% in the four with a halogen. On those 14, rev-vdW-DF2 erred by 12% and RPBE by 5%. They take the lowest calculated coverage, which can be below the measured one. In r²SCAN+rVV10, eight changes of a work function, ionisation energy or electron affinity were off by a mean 38% (0.51 eV, against a mark of 25%), and 11 of 12 measured signs were right. The largest error was 87% (2.6 eV), for O on diamond, where the search found a rebuilt layer that the real surface needn't have. Against nine measured enthalpies of reactions among main-group gases, the bare electronic energies were off by a mean 2% (0.16 eV) in r²SCAN+rVV10, 8% in RPBE, 5% in rev-vdW-DF2 and 2% in HSE06. Against four of tungsten's fluorides, which also lack spin–orbit coupling, r²SCAN+rVV10 overbound by a mean 7% (0.9 eV). Removal energies haven't been checked against measurements, and aren't etch rates. They can jump by several eV between coverages, with how well the hole heals. Of about 1,600 whose remaining atoms another calculation also reached, a fifth were over 10% lower with the rest in its lowest known form. RPBE's removal energies can be far below the others'. In one test each on Si, TiN and HfO₂, relaxing the slabs in RPBE at its own volume raised them by 1, 5 and 19% (up to 0.65 eV), which closed under a fifth of that difference. A second search, twice as hard and from another seed, ended over 0.05 eV a cell above or below the first in 3 of 78 plain overlayers, and in 33 of 76 rebuilt layers. Those 33 differed by a median 3% of the mean reaction energy (0.04 eV), and four by over 10%. On the same structures and one k-point, VASP differed from our DFT code by a mean 0.7% in both 173 reaction energies (0.01 eV) and 100 removal energies (0.03 eV). Lower structures can still have been missed. A rebuilt layer's shift of levels depends on the structure that its search ended in, which all the methods share. In 76 such layers a second search moved it by a mean 22% (0.24 eV) in r²SCAN+rVV10, and by up to 2 eV, with a change of sign. It moved 78 plain overlayers' shifts by a mean 4%, and seven of those by 0.05 to 0.5 eV.", "lowest_structure_in_r²SCAN+rVV10": "Back bonds broken in the cell: 13. Added atoms that lie beneath a neighbour: 3. Atoms other than H, N, O, S and halogens that lie over 1.2 Å from the starting places that they best match: 2 Ir (up to 2.5 Å; 2 lifted by over 1.5 Å, and at most 2.5).", "reaction_energies_eV (negative is downhill)": [{"reaction": "1/2 O₂(g) → O(surface)", "mean_from_the_starting_surface": {"r²SCAN+rVV10": -1.28, "RPBE": -0.77, "rev-vdW-DF2": -1.22}, "methods_on_its_sign": "they agree", "mean_from_9_to_12_in_the_cell": {"r²SCAN+rVV10": -0.55, "RPBE": -0.23, "rev-vdW-DF2": -0.59}}, {"reaction": "O(g) → O(surface)", "mean_from_the_starting_surface": {"r²SCAN+rVV10": -4.11, "RPBE": -3.67, "rev-vdW-DF2": -4.3}, "methods_on_its_sign": "they agree"}, {"reaction": "H₂O(g) → O(surface) + H₂(g)", "mean_from_the_starting_surface": {"r²SCAN+rVV10": 1.21, "RPBE": 1.59, "rev-vdW-DF2": 1.2}, "methods_on_its_sign": "they agree"}], "taking_off_an_atom": {"about": "The energy to take one atom of the surface into the gas, alone or with ligands from within 5 Å. PET-MAD-S ranked up to 12 unlike atoms that have enough within that reach, mostly with only their own and the nearest others, and DFT relaxed what the easiest of those left behind. That had no further search, so each value is an upper bound on its reaction's energy in this cell. A lone atom was taken from a modified site. Bonds and moves are net changes, since a like atom can drop into the hole. Only these products were tried.", "from_this_surface": [{"leaves_as": "IrO(g)", "its_unpaired_electrons_in_r²SCAN+rVV10": 3, "energy_eV": {"r²SCAN+rVV10": 6.51, "RPBE": 4.86, "rev-vdW-DF2": 6.44}, "methods_on_the_sign": "they agree", "bonds_cut": {"Ir–O": 4}, "its_ligands": "It had 1 of its 1 ligand already.", "atoms_tried": 12, "largest_move_of_the_rest_Å": 0.72}, {"leaves_as": "IrO₂(g)", "its_unpaired_electrons_in_r²SCAN+rVV10": 1, "energy_eV": {"r²SCAN+rVV10": 3.95, "RPBE": 2.06, "rev-vdW-DF2": 3.49}, "methods_on_the_sign": "they agree", "bonds_cut": {"Ir–O": 4}, "its_ligands": "It had 2 of its 2 ligands already.", "atoms_tried": 12, "largest_move_of_the_rest_Å": 0.17}, {"leaves_as": "IrO₃(g)", "its_unpaired_electrons_in_r²SCAN+rVV10": 1, "energy_eV": {"r²SCAN+rVV10": 2.9, "RPBE": 0.62, "rev-vdW-DF2": 2.37}, "methods_on_the_sign": "they agree", "bonds_cut": {"Ir–O": 5}, "its_ligands": "It had 3 of its 3 ligands already.", "atoms_tried": 12, "largest_move_of_the_rest_Å": 0.21, "with_the_rest_in_its_lowest_known_form": {"about": "Another calculation reached a lower structure of the remaining atoms, by taking Ir off the surface with added O (9 in the cell). Getting there from this one may take several hops, which weren't calculated.", "energy_eV": {"r²SCAN+rVV10": 1.82, "RPBE": -0.58, "rev-vdW-DF2": 1.27}}}], "from_the_starting_surface": [{"leaves_as": "Ir(g)", "its_unpaired_electrons_in_r²SCAN+rVV10": 3, "energy_eV": {"r²SCAN+rVV10": 9.39, "RPBE": 8.04, "rev-vdW-DF2": 9.35}, "methods_on_the_sign": "they agree", "bonds_cut": {"Ir–Ir": 9}, "atoms_tried": 1, "largest_move_of_the_rest_Å": 0.05}]}, "the_modified_layer": {"about": "All in r²SCAN+rVV10, as means over each group. For the surface's own atoms, two numbers are the values before and after the modification. Bonds are judged by distance. A back bond joins two of the starting surface's atoms, other than H and terminal groups, and counts as broken once it's 25% longer or another atom has gone into it. ICOHP (more negative for a stronger covalent bond, and not a bond energy) and the bond order ICOBI come from our DFT code's own, still provisional projection, and compare only between bonds of the same elements. Bader's charges are left out where their basins are in doubt. Löwdin's depend on the projection, and show only trends.", "added_atoms": [{"atoms": "5 O, bonded to 3 Ir", "height_over_those_Å": 1.07, "Bader_charge_e": -0.8, "Löwdin_charge_e": -0.62, "O–Ir": {"length_Å": 2.009, "range_Å": [1.95, 2.08], "ICOHP_eV": -3.42, "ICOBI": 0.42}}, {"atoms": "3 O, bonded to 3 Ir, with at least one of those over 0.6 Å above it", "height_over_those_Å": 0.21, "Bader_charge_e": -0.87, "Löwdin_charge_e": -0.69, "O–Ir": {"length_Å": 2.016, "range_Å": [1.92, 2.08], "ICOHP_eV": -3.44, "ICOBI": 0.43}}, {"atoms": "3 O, bonded to 2 Ir", "height_over_those_Å": 1.06, "Bader_charge_e": -0.73, "Löwdin_charge_e": -0.57, "O–Ir": {"length_Å": 1.924, "range_Å": [1.86, 1.99], "ICOHP_eV": -4.85, "ICOBI": 0.65}}, {"atoms": "1 O, bonded to 1 Ir", "height_over_those_Å": 1.48, "Bader_charge_e": -0.57, "Löwdin_charge_e": -0.38, "O–Ir": {"length_Å": 1.687, "ICOHP_eV": -9.99, "ICOBI": 1.5}}], "lowest_and_highest_added_atom_over_the_starting_top_Å": [0.92, 4.01], "mean_distance_to_the_nearest_like_added_atom_Å": {"O": 2.56}, "the_surface's_atoms": [{"atoms": "1 Ir, bonded to 1 O of the added atoms", "rise_Å": 0.0, "Bader_charge_e": [-0.07, 0.33], "change_of_Löwdin_charge_e": 0.28, "back_bonds_an_atom": {"before": 9.0, "kept": 9.0}, "kept_back_bonds": {"to": "Ir", "length_Å": [2.699, 2.701], "ICOHP_eV": [-1.53, -1.4], "ICOBI": [0.277, 0.251]}}, {"atoms": "7 Ir, bonded to 2 O of the added atoms", "rise_Å": 0.03, "Bader_charge_e": [-0.07, 0.57], "change_of_Löwdin_charge_e": 0.48, "back_bonds_an_atom": {"before": 9.0, "kept": 8.3, "broken": 0.7}, "kept_back_bonds": {"to": "Ir", "length_Å": [2.698, 2.729], "ICOHP_eV": [-1.53, -1.36], "ICOBI": [0.276, 0.25]}}, {"atoms": "2 Ir, bonded to 3 O of the added atoms", "rise_Å": 0.02, "Bader_charge_e": [-0.07, 0.8], "change_of_Löwdin_charge_e": 0.67, "back_bonds_an_atom": {"before": 9.0, "kept": 8.0, "broken": 1.0}, "kept_back_bonds": {"to": "Ir", "length_Å": [2.697, 2.741], "ICOHP_eV": [-1.53, -1.29], "ICOBI": [0.276, 0.243]}}, {"atoms": "2 lifted Ir, bonded to 5 O of the added atoms", "rise_Å": 2.1, "Bader_charge_e": [-0.07, 1.83], "change_of_Löwdin_charge_e": 1.4, "size_of_the_Hirshfeld_moment_μB": [0, 0.12], "back_bonds_an_atom": {"before": 9.0, "kept": 2.5, "broken": 6.5}, "kept_back_bonds": {"to": "Ir", "length_Å": [2.711, 2.992], "ICOHP_eV": [-1.57, -0.47], "ICOBI": [0.29, 0.164]}}], "broken_back_bonds_in_the_cell": 13, "the_cell's_net_and_summed_absolute_moments_μB": {"after": [0.37, 0.5]}}, "levels_eV": {"work_function_before_and_after": {"r²SCAN+rVV10": [5.65, 6.74], "RPBE": [5.36, 6.34], "rev-vdW-DF2": [5.77, 6.71]}, "its_change": {"r²SCAN+rVV10": 1.09, "RPBE": 0.98, "rev-vdW-DF2": 0.94}}, "other_structures": {"others_that_r²SCAN+rVV10_relaxed_to_within_0.01_to_0.2_eV_a_cell": 3, "some_with_other_sites_or_bonds (which needn't be the next lowest)": [{"r²SCAN+rVV10_energy_above_this_one_eV_a_cell": 0.3, "added_atoms": "6 O bonded to 2 Ir; 6 O bonded to 3 Ir. Broken bonds of the surface's own: 20."}, {"r²SCAN+rVV10_energy_above_this_one_eV_a_cell": 0.34, "added_atoms": "7 O bonded to 2 Ir; 5 O bonded to 3 Ir. Broken bonds of the surface's own: 17."}, {"r²SCAN+rVV10_energy_above_this_one_eV_a_cell": 1.1, "added_atoms": "12 O bonded to 3 Ir, in an fcc hollow. Broken bonds of the surface's own: 0."}]}, "structure": {"about": "Relaxed in r²SCAN+rVV10, in Cartesian Å, and without its 36 deepest atoms.", "cell": [[9.391, 0.0, 0.0], [-4.695, 8.133, 0.0], [0.0, 0.0, 28.0]], "added": ["O 6.37 4.51 14.80", "O 4.85 6.57 13.84", "O 2.26 8.12 12.84", "O 2.41 5.25 12.79", "O -2.40 6.78 12.23", "O 7.03 4.04 12.17", "O 4.68 2.72 12.14", "O 0.09 2.70 12.11", "O 0.04 5.43 12.00", "O 0.00 0.07 11.91", "O 4.60 0.00 11.85", "O 4.81 5.48 11.72"], "others": ["Ir 6.09 5.25 13.32", "Ir 3.45 6.75 12.47", "Ir 1.76 5.38 10.92", "Ir 6.43 0.05 10.92", "Ir 6.24 2.74 10.84", "Ir -0.83 4.07 10.84", "Ir 3.80 1.46 10.82", "Ir -3.09 8.01 10.80", "Ir -0.94 6.64 10.80", "Ir 1.59 2.70 10.80", "Ir -0.80 1.44 10.77", "Ir 3.94 4.01 10.73", "Ir 0.80 6.79 8.71", "Ir 3.14 8.13 8.67", "Ir -1.56 8.12 8.65", "Ir 5.49 1.35 8.65", "Ir 3.15 5.44 8.65", "Ir 0.78 4.10 8.65", "Ir -3.92 6.79 8.61", "Ir -1.59 5.42 8.60", "Ir 5.49 4.10 8.60", "Ir 7.81 2.72 8.59", "Ir 3.12 2.71 8.59", "Ir 0.78 1.34 8.59"]}, "run_times": ["r²SCAN+rVV10 relaxation of the starting surface in our DFT code, with other functionals' single points (60 atoms): 1,848 s on 16 vCPUs (AMD EPYC).", "r²SCAN+rVV10 relaxations of a gas in our DFT code, with other functionals' single points, 8 runs (1 to 4 atoms): 29 to 1,806 s each on 8 vCPUs (AMD EPYC).", "relaxations with the treatment undone, on the learned potential PET-MAD-S (1.6): 21 s on 32 vCPUs (Intel Xeon).", "r²SCAN+rVV10 relaxations of the surfaces that products leave behind, in our DFT code, with other functionals' single points, 2 runs (59 to 68 atoms): 1,747 to 5,563 s each on 32 vCPUs (AMD EPYC, Intel Xeon).", "basin hopping on the learned potentials PET-MAD-XS and PET-MAD-S (1.6), 2 runs (72 atoms): 1,933 to 2,090 s each on 16 vCPUs (AMD EPYC, Intel Xeon).", "random changes to structures, with no calculation, 2 runs: 6 s each on 4 vCPUs (Intel Xeon).", "relaxations with a learned potential, and not DFT, 4 runs (72 atoms): 1 to 23 s each on one shared H100.", "r²SCAN+rVV10 relaxations of a coverage's candidates in our DFT code, with other functionals' single points, 2 runs (72 atoms): 6,151 to 9,933 s each on 32 vCPUs (AMD EPYC).", "a look for atoms to remove, on the learned potential PET-MAD-S (1.6): 50 s on 32 vCPUs (AMD EPYC 9755)."]}